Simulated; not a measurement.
{"formula": "SrIrCu2", "space_group": "R3m", "property": "Bader charges", "method": {"name": "r²SCAN, with Bader's analysis of the density", "program": "our DFT code", "known_error": "In our tests on over 100 crystals, our DFT code's and VASP's mean charges of an element differed by 0.01 e in the median, and by about 0.3 e at most, in perchlorates, where our DFT code's match a calculation with all the electrons."}, "notes": ["Sites are numbered by element in the order of the structure's list, and are given only where an element's atoms differ by 0.05 e or more.", "A Bader charge is not an oxidation state: in a salt it's usually smaller, and in an alloy it also counts how the atoms share the space.", "Our own script averages the atoms' charges, and gives any maximum of the density on a bond between two like atoms of a non-metal or metalloid to those atoms.", "Electrons between the atoms, as in an electride, count as an atom's unless the density has a maximum there.", "The values leave out spin–orbit coupling."], "structure": {"cell": {"a": 4.268, "c": 15.598}, "sites": [["Sr", "3a", 0, 0, 0], ["Ir", "3a", 0, 0, 0.1876], ["Cu", "3a", 0, 0, 0.5095], ["Cu", "3a", 0, 0, 0.8173]], "relaxed_in": "r²SCAN", "starting_structure": "a calculated one from the Alexandria database"}, "values": {"mean_charges_e": {"Sr": 1.39, "Ir": -1.14, "Cu": -0.12}, "charges_of_unlike_sites_e": {"Cu1": -0.1, "Cu2": -0.15}, "mean_basin_volumes_Å3": {"Sr": 20.6, "Ir": 27.0, "Cu": 17.2}}, "ground_state": {"method": "r²SCAN", "program": "our DFT code", "energy_above_hull_meV_per_atom": 89, "magnetic_order": "none"}, "notes_on_the_results": {"notes": ["The remaining notes are on the crystal's structure and ground state.", "Spin–orbit coupling takes the ground state's density of states at the Fermi level from 0.43 to 0.53 per eV per atom."]}, "run_times": {"this_property": ["Our DFT code, r²SCAN single point with Bader charges (4 atoms, 2,560 k-points): 70 s on 4 vCPUs (Intel Xeon)."]}}